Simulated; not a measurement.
{"formula": "Hf", "space_group": "P6_3/mmc", "property": "phonon-limited electrical resistivity", "method": {"name": "Harmonic phonons and their coupling to the electrons by linear response in PBEsol, with spin–orbit coupling, and then the Boltzmann equation, whose result our own script scales to the converged plasma energy", "program": "dft", "known_error": "In our tests on 16 heavy metals it gave 0.6 to 1.3 times the measured resistivities, and typically 0.85 times."}, "notes": ["The mesh of phonons stands for a supercell 13 Å wide. The electrons' smearing of 0.4 eV, with which the phonons were calculated, can hide a weak charge-density wave.", "The resistivity that is given without an axis is the inverse of the conductivity's mean over directions, the mean free path is a mean too, and the plasma energy a root mean square.", "In our tests on 19 superconductors, which were without spin–orbit coupling, λ in PBEsol missed the value inferred from experiment by a factor of 1.4 on average.", "It's in PBEsol since the DFT code's linear response in r²SCAN doesn't take spin–orbit coupling."], "caution": "Some of these results are doubtful; see the notes after them.", "values": {"resistivity_300K_microohm_cm": 34, "resistivity_by_axis_300K_microohm_cm": {"a": 35, "c": 32}, "resistivity_rise_300K_percent_per_K": 0.35, "resistivity_77K_microohm_cm": 6.9, "resistivity_of_8nm_wire_along_best_of_three_axes_300K_microohm_cm": 46, "current_weighted_mean_free_path_300K_nm": 4.6, "drude_lifetime_300K_fs": 8.7, "electronic_thermal_conductivity_by_wiedemann_franz_300K_W_per_m_K": 22, "plasma_energy_eV": 4.1, "root_mean_square_fermi_speed_1e6_m_per_s": 0.43, "states_of_both_spins_at_fermi_level_per_eV_per_atom": 0.74, "electron_phonon_coupling_lambda": 0.42, "transport_electron_phonon_coupling": 0.47, "phonon_energy_below_which_half_of_the_transport_coupling_lies_meV": 11}, "measured": ["The measured resistivity is 33.1 μΩ cm, at 293 K (quoted by Wikipedia).", "A measured resistivity includes scattering by defects, and in a magnet by spins.", "Measured: electron–phonon coupling constant 0.34 (empirical, from tunnelling, Tc and specific heat).", "Measured: electron–phonon coupling constant 0.34 (by McMillan's formula).", "Measured: resistivity 35.5 μΩ cm (hcp).", "Measured: resistivity 32 μΩ cm (hexagonal, single crystal, in the basal plane, 273 K).", "Measured: resistivity 32.7 μΩ cm (hexagonal, single crystal, along c, 273 K).", "Measured: resistivity 35.1 μΩ cm (hcp, 298 K).", "Measured: resistivity 33.7 μΩ cm (hcp, 298 K, commercially pure, 0.2-3% Zr)."], "structure": {"cell": {"a": 3.198, "c": 5.047}, "sites": [["Hf", "2c", "1/3", "2/3", 0.25]], "relaxed_in": "r²SCAN", "starting_structure": "a measured one from the Crystallography Open Database"}, "ground_state": {"method": "r²SCAN", "program": "dft", "energy_above_hull_meV_per_atom": 0, "magnetic_order": "none"}, "notes_on_the_results": {"notes": ["The values aren't for the structure given, but for the one to which it relaxes again in PBEsol without spin–orbit coupling, where its volume is 3.4% smaller.", "In μΩ cm, the resistivity is 1207 times the transport coupling, λ_tr, over the square of the plasma energy in eV, times 0.98 for how fully 300 K excites the phonons, and times 1.01 for the rest: the current favours the states that scatter least, and the bands change within kT of the Fermi level. The rise with temperature and the value at 77 K are by Ziman's formula, which at 77 K lay 10 to 80% above the full Boltzmann equation in our tests.", "The wire is a square one along c, the best of three directions at right angles, whose walls scatter every electron diffusely.", "The mean free path isn't scaled to the converged plasma energy, and its convergence with the mesh for the Fermi surface wasn't checked. With an eighth of the points on the mesh for the Fermi surface, the resistivity comes out 1% higher, and changes by up to 2% along single directions, and the wire's differs by 10%. The full mesh's density of states is within 3% of the converged one. The phonons' own mesh wasn't refined. The phonons were calculated directly at only some of the wavevectors that would double the primitive cell, so an instability there could be missed. They are only interpolated at q = (0, 0, 0.5) and q = (0.5, 0, 0.5) in the reciprocal axes of the cell that is given.", "The remaining notes are on the crystal's structure and ground state.", "Learned potentials relaxed some other structures of this formula and put them higher, and DFT didn't calculate them, so one may still be lower."]}, "run_times": {"this_property": ["PBEsol single point (2 atoms, 245 k-points): 2 s on 4 vCPUs (AMD EPYC).", "PBEsol relaxation, 2 runs (2 atoms, 5 steps): 26 s (2,560 k-points) and 28 s (5,733 k-points) on 4 vCPUs (AMD EPYC).", "PBEsol+SOC DFPT electron–phonon coupling with its ground state, Boltzmann resistivity and Eliashberg equations (2 atoms, 1,296 k-points, 48-point q-mesh, 24,576-point fine k- and q-mesh): 24 min on 60 vCPUs (Intel Xeon).", "Together these used 24 vCPU-hours."]}}